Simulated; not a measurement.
{"formula": "CsRbSnTeS2", "space_group": "C2/m", "property": "relaxed structure and formation energy", "method": {"name": "r²SCAN+rVV10", "program": "our DFT code"}, "notes": ["A learned potential took the relaxation's first steps, and DFT finished it. No distortion of lower symmetry was looked for, except any that an order of spins or orbitals brings, so the crystal may be unstable against one.", "The values with spin–orbit coupling rest on a further run, with no atom moved. All the others leave it out.", "The hull is built from a list of measured and predicted phases of these elements, in the same method. Most of those were relaxed by a learned potential and then loosely by DFT, which in a few left the potential's cell as it was.", "A label such as S1 counts that element's sites, in the structure's order.", "Our list of phases has no other structure of this formula, so none was compared.", "The gap in r²SCAN+rVV10 is typically 20 to 30% too narrow, by our tests."], "structure": {"cell": {"a": 14.398, "b": 7.273, "c": 10.6, "beta": 126.8}, "sites": [["Cs", "4i", 0.2262, 0, 0.8568], ["Rb", "4i", 0.4272, 0, 0.6357], ["Sn", "4i", 0.123, 0, 0.19], ["Te", "4i", 0.1076, 0, 0.4294], ["S", "4g", 0, 0.2496, 0], ["S", "4i", 0.305, 0, 0.2403]], "relaxed_in": "r²SCAN+rVV10", "before_relaxation": {"source": "a calculated one from the Open Quantum Materials Database", "space_group": "C2/m", "cell": {"a": 14.799, "b": 7.427, "c": 10.876, "beta": 127.14}, "sites": [["Cs", "4i", 0.2164, 0, 0.8468], ["Rb", "4i", 0.4279, 0, 0.6291], ["Sn", "4i", 0.1233, 0, 0.185], ["Te", "4i", 0.1147, 0, 0.427], ["S", "4g", 0, 0.2467, 0], ["S", "4i", 0.301, 0, 0.2301]]}}, "values": {"formation_energy_eV_per_atom": -1.05, "energy_above_hull_meV_per_atom": 1, "cohesive_energy_eV_per_atom": 3.34, "band_gap_eV": 2.04, "gap_is_direct": false, "least_direct_gap_eV": 2.18, "density_g_per_cm3": 3.95, "volume_Å3_per_atom": 37.03, "magnetic_order": "none", "formation_energy_with_spin_orbit_eV_per_atom": -1.047, "band_gap_with_spin_orbit_eV": 1.98, "least_direct_gap_with_spin_orbit_eV": 2.1, "dimensions_of_bonding": 3, "is_polar": false, "nearest_neighbours_Å": {"Sn–S": 2.34, "Sn–Te": 2.68, "Rb–S": 3.24, "Cs–S": 3.5}, "neighbours": {"Cs": "5 S (1 at 3.50, 2 at 3.73 and 2 at 3.74 Å) and 2 Te at 3.76 and 3.85 Å", "Rb": "4 S (1 at 3.24, 1 at 3.44 and 2 at 3.80 Å) and 3 Te (2 at 3.68 and 1 at 3.73 Å) [distorted RbS₄Te₃ pentagonal bipyramid]", "Sn": "3 S (1 at 2.34 and 2 at 2.49 Å) and 1 Te at 2.68 Å [SnS₃Te tetrahedron, angles 93 to 120°]", "Te": "1 Sn at 2.68 Å, 3 Rb (2 at 3.68 and 1 at 3.73 Å) and 2 Cs at 3.76 and 3.85 Å", "S1": "2 Sn at 2.49 Å (87° apart), 2 Cs at 3.74 Å and 2 Rb at 3.80 Å", "S2": "1 Sn at 2.34 Å, 2 Rb at 3.24 and 3.44 Å and 3 Cs (1 at 3.50 and 2 at 3.73 Å)"}, "shortest_distances_of_other_pairs_Å": {"Sn–Sn": 3.42}, "lowest_mixture_of_other_formulas": [{"formula": "CsRbSnS3", "space_group": "C2/m", "share_of_atoms": 0.667, "formation_energy_eV_per_atom": -1.143, "structure_is_from": "OQMD"}, {"formula": "Rb2SnTe3", "space_group": "Cmce", "share_of_atoms": 0.167, "formation_energy_eV_per_atom": -0.848, "structure_is_by_analogy": true}, {"formula": "Cs3SnTe3", "space_group": "C2/c", "share_of_atoms": 0.078, "formation_energy_eV_per_atom": -1.072, "structure_is_from": "the Materials Project"}, {"formula": "Cs2SnTe4", "space_group": "Pnma", "share_of_atoms": 0.078, "formation_energy_eV_per_atom": -0.778, "structure_is_from": "the Materials Project"}, {"formula": "SnTe", "space_group": "Fm-3m", "share_of_atoms": 0.011, "formation_energy_eV_per_atom": -0.283, "structure_is_from": "the Materials Project"}], "energy_above_that_mixture_meV_per_atom": 1}, "repeats": [{"of": "relaxation and ground state", "report": ["VASP relaxed CsRbSnTeS₂ again in r²SCAN+rVV10, from our DFT code's structure but with its own starting spins, with VASP's own PAW files and energies of the elements. Our DFT code's values are in brackets.", "It has space group C2/m, with a = 14.406 Å (14.398 Å), b = 7.281 Å (7.273 Å), c = 10.608 Å (10.600 Å), β = 126.77° (126.80°), and no atom shifted by more than 0.005 Å within the cell.", "Formation energy: −1.048 eV per atom (−1.050).", "Volume: 37.14 Å³ per atom (37.03).", "Gap: 2.01 eV (2.04)."], "run_times": {"this_calculation": ["The learned potential PET-OMat, finite-difference Hessian to precondition DFT's relaxation, 2 runs (12 atoms): 8 to 13 s each on 4 vCPUs (AMD EPYC)."]}}], "notes_on_the_results": {"notes": ["Through its 1 Te and 3 S, Sn shares an edge with 1 Sn. That count leaves out Cs and Rb.", "The formation energy is relative to bcc Cs, bcc Rb, grey Sn, trigonal Te and orthorhombic S₈.", "No moments survive from a start with parallel spins.", "The band gap is indirect, from the zone-boundary point k = (1, 0, 0) to Γ. The least direct gap lies at a point near k = (0.68, 0, 0.09). Here k is in the reciprocal axes of the conventional cell."], "on_the_method": {"known_error": "On compounds with a large volume per atom in our tests, it missed measured formation enthalpies by 0.06 eV per atom and volumes by 1.7% on average. Its competing phases and elements may have used any of our builds. Put on one zero, their energies agreed within 0.13 meV per atom in nine of ten, but about one magnetic run in fifty ended in another state."}}, "run_times": {"relaxation_and_ground_state": ["The learned potential PET-MAD, first guess at the structure, which DFT may not use (12 atoms): 15 s on 4 vCPUs (AMD EPYC).", "Our DFT code, r²SCAN+rVV10 single point, 2 runs (12 atoms): 15 s (18 k-points) and 32 s (24 k-points, spin-polarised) on 4 vCPUs (Intel Xeon).", "Our DFT code, r²SCAN+rVV10 relaxation, 2 runs (12 atoms): 10 s (24 k-points, 8 steps) and 10 s (96 k-points, 2 steps) on 16 vCPUs (AMD EPYC).", "Our DFT code, r²SCAN+rVV10 single point with band energies, 2 runs (12 atoms, 24 k-points): 8 s (bands at 65 k-points) and 10 s (bands at 22 k-points) on 16 vCPUs.", "Our DFT code, r²SCAN+rVV10 single point with band energies (12 atoms, 24 k-points, bands at 11 k-points): 24 s on 4 vCPUs (Intel Xeon).", "Our DFT code, r²SCAN+rVV10+SOC single point with band energies (12 atoms, 18 k-points, bands at 10 k-points): 16 s on 16 vCPUs (Intel Xeon).", "Together these used 20 vCPU-minutes."]}}